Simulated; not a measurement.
{"material": "amorphous Ga₅₃Zn₃₃W₁₄ oxide", "nominal_atomic_percent": {"Ga": 20.83, "O": 60.71, "W": 5.5, "Zn": 12.97}, "how_its_cells_were_made": "The learned potential PET-MAD-S 1.6 cooled 6 melts of about 99 atoms (starting temperature 2900 to 3100 K) at 63 to 69 K/ps, with its pressure corrected to DFT's, to 45% of their starting temperature, and then to 300 K in a few ps. VASP, in r²SCAN+rVV10 without spin, then relaxed each glass's atoms and volume at 0 K. Springs kept the hot anions from pairing. So fast a quench leaves more disorder than a real glass has, and the composition may really crystallise or unmix.", "cell": "Number 6 of 6. One cell's values scatter about the glass's.", "atoms_in_the_cell": {"Ga": 22, "O": 61, "W": 5, "Zn": 13}, "structure": {"method": "A learned potential's quench, last relaxed in r²SCAN+rVV10 by our DFT code.", "cubic_cell_side_angstrom": 10.746, "positions_angstrom": {"Ga": [[0.56, 8.27, 0.81], [10.72, 8.76, 4.04], [1.27, 4.61, 5.23], [4.89, 3.53, 1.46], [3.53, 1.65, 2.74], [10.19, 3.16, 3.03], [1.87, 4.75, 1.73], [0.29, 6.08, 7.99], [5.81, 7.86, 9.1], [4.03, 1.77, 9.8], [6.48, 10.48, 0.13], [5.08, 4.77, 9.33], [10.03, 5.44, 0.48], [3.57, 9.82, 0.78], [8.34, 0.9, 8.55], [10.42, 2.84, 7.45], [8.46, 6.89, 2.71], [7.74, 4.18, 1.76], [3.19, 6.86, 7.17], [6.27, 9.31, 2.77], [6.65, 6.21, 6.95], [2.17, 4.0, 9.34]], "O": [[0.91, 10.33, 4.51], [8.58, 5.08, 3.06], [0.15, 3.98, 1.46], [7.25, 7.81, 5.84], [4.75, 0.38, 0.04], [0.83, 1.91, 3.43], [3.17, 3.34, 2.07], [0.68, 4.1, 8.31], [2.67, 4.99, 0.05], [0.73, 6.46, 1.07], [4.95, 8.91, 1.56], [5.01, 6.47, 10.16], [9.65, 7.27, 4.05], [10.61, 1.61, 6.11], [2.2, 0.41, 6.64], [6.9, 8.83, 10.25], [1.72, 7.98, 3.76], [6.52, 4.67, 8.17], [8.54, 2.5, 2.27], [4.42, 7.79, 4.5], [3.65, 4.35, 8.23], [10.6, 9.32, 2.25], [8.84, 3.75, 7.25], [6.17, 10.45, 4.2], [4.42, 9.1, 9.03], [3.69, 6.37, 2.27], [8.68, 6.68, 0.9], [6.78, 7.57, 2.83], [7.74, 0.95, 10.25], [8.57, 4.04, 0.05], [7.79, 2.32, 4.84], [10.02, 7.81, 7.44], [10.5, 0.88, 0.68], [0.22, 5.8, 6.19], [7.19, 1.81, 7.48], [2.7, 0.3, 1.82], [7.5, 7.28, 8.28], [5.38, 2.01, 2.47], [7.32, 5.03, 5.69], [5.02, 7.01, 7.4], [2.93, 5.9, 5.61], [9.81, 5.93, 9.38], [3.29, 1.24, 4.49], [2.2, 10.45, 9.17], [5.38, 2.89, 5.9], [10.01, 1.62, 8.81], [10.36, 3.91, 4.65], [2.27, 2.29, 10.01], [6.07, 4.87, 1.65], [2.0, 6.57, 8.55], [7.44, 10.43, 1.8], [5.07, 3.22, 10.38], [2.72, 8.66, 6.93], [1.87, 5.22, 3.55], [4.9, 10.21, 6.61], [2.04, 3.05, 5.88], [10.05, 8.94, 10.39], [8.17, 9.98, 7.82], [4.09, 1.31, 8.04], [9.37, 9.52, 5.35], [2.35, 8.53, 0.39]], "W": [[3.04, 6.82, 3.9], [1.4, 1.17, 5.23], [8.67, 8.66, 6.72], [7.18, 3.15, 6.24], [3.4, 10.09, 7.85]], "Zn": [[9.19, 10.14, 0.91], [0.86, 0.89, 9.84], [9.3, 5.48, 5.02], [0.82, 0.37, 2.22], [8.33, 4.68, 8.95], [5.62, 8.85, 5.53], [9.18, 2.2, 0.28], [5.48, 6.85, 1.46], [5.01, 0.9, 5.33], [3.67, 2.92, 6.9], [7.13, 1.3, 3.11], [2.84, 6.86, 10.36], [8.63, 7.73, 9.93]]}}, "density": {"method": "The volume that VASP's r²SCAN+rVV10 gave after the learned potential's quench.", "known_error": "It was 4% from the measured density (root mean square) in 45 oxide glasses and dense films.", "g_per_cm3": 5.73}, "thermal_conductivity": {"method": "Calculated by the harmonic theory of Allen and Feldman, in r²SCAN+rVV10 without spin, by our plane-wave PAW DFT code. That relaxed the cell's atoms again at its volume, to 0.003 eV/Å, and found its force constants by perturbation theory, at 500 eV and Γ. They were interpolated to 4×4×4 wavevectors, with the long-ranged forces of the Born charges. A mode's diffusivity sums its couplings to the others by the heat flux, and we gave that sum's delta function a Gaussian's standard deviation of 1 meV, which is four spacings of the lower half of the modes. The modes have Bose–Einstein statistics, and the structure is frozen at every temperature. Anharmonicity, the long free paths of sound waves, any electrons' heat and a film's interfaces are left out.", "known_error": "It usually reads low, and it failed its check on films. For about 55 bulk oxide glasses at room temperature, it gave a median 0.8 of the measured value, and 0.65 to 1.1 for eight in ten. About a quarter of those were measured as diffusivities, which we multiplied by our own heat capacities. For 19 oxide and nitride films the median was 0.8 too, but that range was 0.5 to 1.6, and it predicted the changes between one laboratory's films no better than assuming none. In–Zn and In–Ga–Zn oxides read 0.45 to 0.75, and no oxide of Hf or Zr could be checked. Other temperatures are nearly unchecked, and the cold values can be much lower still, as Si₃N₄'s was at 100 K.", "at_300_k_w_per_m_k": 0.796, "along_x_y_and_z_at_300_k_w_per_m_k": [0.79, 0.836, 0.762], "by_temperature_w_per_m_k": {"100 K": 0.469, "150 K": 0.607, "200 K": 0.694, "250 K": 0.754, "300 K": 0.796, "400 K": 0.848, "500 K": 0.877, "600 K": 0.895}}, "dielectric_response": {"method": "Perturbation theory in r²SCAN+rVV10 by our DFT code, on a shifted 2×2×2 mesh, with the ions' part from the harmonic modes at Γ. One soft mode can dominate that part in a cell.", "known_error": "These weren't themselves checked against measurements. In 356 oxide cells both constants were a median 2% above those of a method in VASP, whose static constant erred by about 25% against measured oxides. That one was 1.6 to 1.8 times too high for five of nine films with much La or Zr, and only 0.4 to 0.6 of the four highest measured constants, those of Nb₂O₅, SrTa₂O₆, LaLuO₃ and a bismuth borate.", "electronic_dielectric_constant": 3.81, "static_dielectric_constant": 14.7, "mean_born_charges_e": {"Ga": 3.01, "O": -2.04, "W": 5.74, "Zn": 2.25}}, "run_times": ["r²SCAN+rVV10 relaxation, perturbation theory with a field and Allen–Feldman sums in our DFT code (101 atoms): 648 s on 16 vCPUs (AMD EPYC)."]}